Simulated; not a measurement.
{"formula": "Cs5IrO6", "space_group": "C2/m", "property": "relaxed structure and formation energy", "method": {"name": "r²SCAN", "program": "Our DFT code, and our DFT code for spin–orbit coupling, in r²SCAN's locally collinear form", "known_error": "On oxides and halides in our tests, it missed measured formation enthalpies by 0.07 eV per atom and volumes by 1% on average. Its competing phases and elements may have used any of our builds. Put on one zero, their energies agreed within 0.13 meV per atom in nine of ten, but about one magnetic run in fifty ended in another state."}, "notes": ["A learned potential took the relaxation's first steps, and DFT finished it. No distortion of lower symmetry was looked for, except any that an order of spins or orbitals brings, so the crystal may be unstable against one.", "The hull is built from a list of measured and predicted phases of these elements, in the same method. Most of those were relaxed by a learned potential and then loosely by DFT, which in a few left the potential's cell as it was.", "In our tests the cohesive energies of 22 transition metals missed by 0.4 eV per atom on average, and a compound carries its elements' errors in proportion.", "The states at the Fermi level are averaged over about 0.1 eV.", "A label such as Cs1 counts that element's sites, in the structure's order.", "The formation energy is relative to bcc Cs, fcc Ir and O₂ molecules.", "Our list of phases has no other structure of this formula, so none was compared.", "Without a U, r²SCAN can turn an insulating oxide or halide with moments into a metal.", "The magnetic orders were compared without spin–orbit coupling, which is strong on Ir, and can change which is lowest.", "r²SCAN can give a metal moments that are too large, or that the real one lacks, and can choose the wrong order."], "caution": "Some of these results are doubtful; see the notes after them.", "values": {"formation_energy_eV_per_atom": -1.276, "energy_above_hull_meV_per_atom": 17, "cohesive_energy_eV_per_atom": 3.57, "band_gap_eV": 0.0, "states_at_fermi_level_per_eV_per_atom": 0.45, "unenhanced_sommerfeld_coefficient_mJ_per_K2_per_mol_of_atoms": 1.06, "density_g_per_cm3": 6.0, "volume_Å3_per_atom": 21.97, "magnetic_order": "ferromagnetic", "kind_of_order_is_decided_in_this_method": false, "net_moment_μB_per_formula_unit": 2.0, "formation_energy_with_spin_orbit_eV_per_atom": -1.286, "band_gap_with_spin_orbit_eV": 0.0, "states_at_fermi_level_with_spin_orbit_per_eV_per_atom": 0.28, "dimensions_of_bonding": 3, "is_polar": false, "nearest_neighbours_Å": {"Ir–O": 1.91, "Cs–O": 2.83}, "neighbours": {"Cs1": "6 O (4 at 2.86 and 2 at 3.71 Å) [4 more O at 4.32 to 4.36 Å]", "Cs2": "6 O (2 at 2.83, 2 at 2.91 and 2 at 3.69 Å) [4 more O at 4.32 to 4.36 Å]", "Cs3": "6 O (2 at 2.96, 2 at 2.99 and 2 at 3.01 Å)", "Ir": "6 O (4 at 1.91 and 2 at 1.95 Å) [IrO₆ octahedron]", "O1": "1 Ir at 1.95 Å and 5 Cs (2 at 2.83, 2 at 2.99 and 1 at 3.71 Å)", "O2": "1 Ir at 1.91 Å and 5 Cs (4 at 2.86 to 3.01 and 1 at 3.69 Å)"}, "shortest_distances_of_other_pairs_Å": {"Cs–Ir": 3.88, "Cs–Cs": 3.88}, "lowest_mixture_of_other_formulas": [{"formula": "Cs3IrO4", "space_group": "I4/mmm", "share_of_atoms": 0.667, "formation_energy_eV_per_atom": -1.366, "structure_is_from": "Alexandria"}, {"formula": "Cs2O2", "space_group": "Immm", "share_of_atoms": 0.333, "formation_energy_eV_per_atom": -1.144, "structure_is_from": "the Materials Project"}], "energy_above_that_mixture_meV_per_atom": 17}, "structure": {"cell": {"a": 6.99, "b": 12.01, "c": 6.738, "beta": 111.21}, "sites": [["Cs", "2a", 0, 0, 0], ["Cs", "4g", 0, 0.3371, 0], ["Cs", "4h", 0, 0.1684, 0.5], ["Ir", "2d", 0, 0.5, 0.5], ["O", "4i", 0.3343, 0, 0.6794], ["O", "8j", 0.1731, 0.3876, 0.6772]], "relaxed_in": "r²SCAN", "before_relaxation": {"source": "a calculated one from the Alexandria database", "space_group": "C2/m", "cell": {"a": 7.045, "b": 12.289, "c": 6.79, "beta": 110.21}, "sites": [["Cs", "2a", 0, 0, 0], ["Cs", "4g", 0, 0.3413, 0], ["Cs", "4h", 0, 0.1684, 0.5], ["Ir", "2d", 0, 0.5, 0.5], ["O", "4i", 0.3318, 0, 0.6797], ["O", "8j", 0.1726, 0.3881, 0.6776]]}}, "notes_on_the_results": {"notes": ["The values with spin–orbit coupling rest on a further run, with no atom moved and the spins started along c. All the others leave it out. In our tests on six compounds, our DFT code and VASP differed by 0.01 eV per atom on average in the coupling's effect on the formation energy. The states vary steeply with energy near the Fermi level, so their average can be far from the density at that level itself.", "The relaxed crystal is itself among the listed phases, one from Alexandria.", "The magnetic order is undecided, since the lowest states are too close to rank with confidence.", "The spins' common axis was held where it started, and another may be lower in energy.", "With spin–orbit coupling, Ir's spin density can point many ways within each atom, and r²SCAN has no unique form for that. The run with it takes the locally collinear form, which follows the spin's direction at each point. The gap and Ir's spin can depend strongly on that choice, and on the code. The projected form, which is our DFT code's default and takes only the spin along one axis, tends to give narrower gaps, and the multicollinear form wider ones. None is known to be the most accurate. We haven't tested this form's energies or densities of states against another code."]}, "run_times": {"relaxation_and_ground_state": ["The learned potential PET-MAD, first guess at the structure, which DFT may not use (12 atoms): 10 s on 4 vCPUs (AMD EPYC).", "Our DFT code, r²SCAN single point, 2 runs (12 atoms): 12 s (5×5×5 k-mesh, light settings) and 24 s (36 k-points, spin-polarised) on 4 vCPUs (Intel Xeon).", "Our DFT code, r²SCAN single point, 15 runs (spin-polarised): from 8 s (12 atoms, 150 k-points, light settings) to 53 s (24 atoms, 192 k-points) on 16 vCPUs, summing to 5.4 min.", "Our DFT code, r²SCAN relaxation, 3 runs (spin-polarised): from 20 s (12 atoms, 135 k-points, 7 steps) to 34 s (24 atoms, 90 k-points, 5 steps) on 16 vCPUs, summing to 87 s.", "Our DFT code, r²SCAN single point with band energies, 2 runs (12 atoms, 384 k-points, spin-polarised): 48 s (bands at 282 k-points) and 52 s (bands at 10 k-points) on 16 vCPUs (Intel Xeon).", "Our DFT code, r²SCAN single point (12 atoms, 80 k-points, with the density of states on a finer mesh, spin-polarised): 65 s on 16 vCPUs (Intel Xeon).", "Our DFT code, r²SCAN+SOC single point (12 atoms, 80 k-points, with the density of states on a finer mesh): 4.9 min on 16 vCPUs (Intel Xeon).", "Together these used 3.9 vCPU-hours."]}}